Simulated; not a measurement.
{"formula": "ZrIr3Si2", "space_group": "C2/m", "property": "Bader charges", "method": {"name": "r²SCAN, with Bader's analysis of the density", "program": "our DFT code", "known_error": "In our tests on over 100 crystals, our DFT code's and VASP's mean charges of an element differed by 0.01 e in the median, and by about 0.3 e at most, in perchlorates, where our DFT code's match a calculation with all the electrons."}, "notes": ["Sites are numbered by element in the order of the structure's list, and are given only where an element's atoms differ by 0.05 e or more.", "A Bader charge is not an oxidation state: in a salt it's usually smaller, and in an alloy it also counts how the atoms share the space.", "Our own script averages the atoms' charges, and gives any maximum of the density on a bond between two like atoms of a non-metal or metalloid to those atoms.", "Electrons between the atoms, as in an electride, count as an atom's unless the density has a maximum there.", "The values leave out spin–orbit coupling."], "values": {"mean_charges_e": {"Zr": 1.87, "Ir": -1.5, "Si": 1.31}, "charges_of_unlike_sites_e": {"Ir1": -1.47, "Ir2": -1.46, "Ir3": -1.49, "Ir4": -1.74, "Ir5": -1.32, "Si1": 1.1, "Si2": 1.42, "Si3": 1.43}, "mean_basin_volumes_Å3": {"Zr": 13.6, "Ir": 20.3, "Si": 9.0}}, "structure": {"cell": {"a": 15.7, "b": 3.883, "c": 9.596, "beta": 108.63}, "sites": [["Zr", "2a", 0, 0, 0], ["Zr", "4i", 0.1555, 0, 0.6853], ["Ir", "2d", 0, 0.5, 0.5], ["Ir", "4i", 0.0376, 0, 0.3217], ["Ir", "4i", 0.2208, 0, 0.3889], ["Ir", "4i", 0.3222, 0, 0.044], ["Ir", "4i", 0.3811, 0, 0.8059], ["Si", "4i", 0.1973, 0, 0.1295], ["Si", "4i", 0.3634, 0, 0.5514], ["Si", "4i", 0.4592, 0, 0.2209]], "relaxed_in": "r²SCAN", "starting_structure": "a calculated one from the Alexandria database"}, "ground_state": {"method": "r²SCAN", "program": "our DFT code", "energy_above_hull_meV_per_atom": 70, "magnetic_order": "none"}, "run_times": {"this_property": ["Our DFT code, r²SCAN single point with Bader charges (18 atoms, 400 k-points): 36 s on 16 vCPUs (AMD EPYC)."]}}